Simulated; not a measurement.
{"formula": "ScCu", "space_group": "Cmcm", "property": "electric field gradients and quadrupole couplings", "method": {"name": "r²SCAN", "program": "dft", "known_error": "In our tests on 74 crystals, 83 quadrupole couplings of various elements lay typically 10% from the measured ones, and within 25% four times in five, though small ones can be far off."}, "notes": ["The gradients are for atoms at rest. Vzz is the tensor's principal value of largest size. A coupling is the size of eQVzz/h, for the isotope's tabulated quadrupole moment Q (Stone, IAEA, INDC(NDS)-0833, 2021)."], "caution": "Some of these results are doubtful; see the notes after them.", "structure": {"cell": {"a": 3.27, "b": 9.97, "c": 4.299}, "sites": [["Sc", "4c", 0, 0.1417, 0.25], ["Cu", "4c", 0, 0.425, 0.25]], "relaxed_in": "r²SCAN", "starting_structure": "a calculated one from the Alexandria database"}, "values": {"sites": {"Sc": {"Vzz_1e21_V_per_m2": 0.83, "asymmetry": 0.61, "isotope": "45Sc", "quadrupole_coupling_size_MHz": 4.42, "highest_NQR_line_MHz": 0.91}, "Cu": {"Vzz_1e21_V_per_m2": 4.41, "asymmetry": 0.91, "Vzz_axis": "along a", "isotope": "63Cu", "quadrupole_coupling_size_MHz": 23.5, "highest_NQR_line_MHz": 13.3}}}, "ground_state": {"method": "r²SCAN", "program": "dft", "energy_above_hull_meV_per_atom": 31, "magnetic_order": "none"}, "notes_on_the_results": {"notes": ["By Löwdin's projections, Cu's d orbitals hold 9.68 electrons, and dxy + dx²−y² − (dxz + dyz)/2 − dz² is −0.02, with z along the axis of Vzz. These counts move charge from anions to cations, so they compare only between sites with like neighbours, and to about 0.03 electron. A positive imbalance makes Vzz more positive, but uneven p orbitals, which aren't counted, often outweigh it.", "At Sc, a coarser mesh of k-points may change the gradient by up to a quarter, or by 0.04 × 10²¹ V/m² where it is small.", "Where the asymmetry is near 1, Vzz's sign and axis say little.", "The remaining notes are on the crystal's structure and ground state.", "The crystal lies 31 meV per atom above another structure of this formula, a measured one (COD 1523972) in space group Pm-3m."]}, "run_times": {"this_property": ["r²SCAN single point with electric field gradients, 2 runs (4 atoms): 18 s (5,616 k-points) and 30 s (13,824 k-points) on 16 vCPUs (Intel Xeon).", "r²SCAN single point (4 atoms, 3,000 k-points): 38 s on 4 vCPUs (Intel Xeon).", "Together these used 15 vCPU-minutes."]}}